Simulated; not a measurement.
{"formula": "ZrNi4Ga", "space_group": "F-43m", "property": "Bader charges", "method": {"name": "r²SCAN, with Bader's analysis of the density", "program": "our DFT code", "known_error": "In our tests on over 100 crystals, our DFT code's and VASP's mean charges of an element differed by 0.01 e in the median, and by about 0.3 e at most, in perchlorates, where our DFT code's match a calculation with all the electrons."}, "notes": ["A Bader charge is not an oxidation state: in a salt it's usually smaller, and in an alloy it also counts how the atoms share the space.", "Our own script averages the atoms' charges, and gives any maximum of the density on a bond between two like atoms of a non-metal or metalloid to those atoms.", "Electrons between the atoms, as in an electride, count as an atom's unless the density has a maximum there."], "structure": {"cell": {"a": 6.73}, "sites": [["Zr", "4a", 0, 0, 0], ["Ni", "16e", 0.6244, 0.6244, 0.6244], ["Ga", "4c", 0.25, 0.25, 0.25]], "relaxed_in": "r²SCAN", "starting_structure": "a calculated one from the Alexandria database"}, "values": {"mean_charges_e": {"Zr": 1.63, "Ni": -0.44, "Ga": 0.12}, "mean_basin_volumes_Å3": {"Zr": 12.8, "Ni": 12.3, "Ga": 14.2}}, "ground_state": {"method": "r²SCAN", "program": "our DFT code", "energy_above_hull_meV_per_atom": 36, "magnetic_order": "none"}, "run_times": {"this_property": ["Our DFT code, r²SCAN single point with Bader charges (6 atoms, 11×11×11 k-mesh): 16 s on 4 vCPUs (AMD EPYC)."]}}